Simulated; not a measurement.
{"formula": "CsSnBr3", "space_group": "Pm-3m", "property": "dielectric response", "method": {"name": "r²SCAN perturbation theory for the field, and r²SCAN+rVV10 finite displacements for the vibrations, at 0 K", "program": "dft", "known_error": "In our tests against measurements, in r²SCAN, electronic permittivities of main-group and closed-shell compounds were typically 4% too high (65 crystals), and static ones over 40 were from 6 to 130% too high, the largest worst (8, mostly measured at room temperature)."}, "notes": ["In our tests on crystals that have gaps under 1.5 eV and no Pb or Bi, the electronic permittivity was up to 40% off.", "The indices and the reflectance, at normal incidence, hold well below the gap and above the vibrations, and the polarisability is by Clausius and Mossotti's relation.", "Tensors have x along a and y in the plane of a and b, and a Born tensor is that of the atom at its site's listed position, with a row for each direction of the field.", "The listed frequencies are harmonic, at Γ and transverse, with each degenerate set given once. Stability away from Γ wasn't calculated.", "The remaining notes are on the crystal's structure and ground state.", "A real form can lie above another if it is made at high pressure or temperature. DFT can also misrank two forms, as r²SCAN puts rutile above anatase, and hcp Co above bcc.", "The ground state's two gaps alone don't show whether spin–orbit coupling has inverted the bands.", "With spin–orbit coupling a gap in r²SCAN+rVV10 is usually too narrow, unless the bands are inverted, so it needn't be nearer the real one than the gap without."], "caution": "Some of these results are doubtful; see the notes after them.", "structure": {"cell": {"a": 5.773}, "sites": [["Cs", "1a", 0, 0, 0], ["Sn", "1b", 0.5, 0.5, 0.5], ["Br", "3c", 0, 0.5, 0.5]], "relaxed_in": "r²SCAN+rVV10", "starting_structure": "a calculated one from the Materials Project"}, "values": {"static_permittivity": 61.2, "electronic_permittivity": 6.81, "ionic_permittivity": 54.3, "refractive_index": 2.61, "principal_refractive_indices": [2.61, 2.61, 2.61], "birefringence": 0.0, "reflectance_below_the_gap": 0.199, "electronic_polarisability_Å3_per_formula_unit": 30.3, "static_permittivity_tensor": [[61.2, 0, 0], [0, 61.2, 0], [0, 0, 61.2]], "electronic_permittivity_tensor": [[6.81, 0, 0], [0, 6.81, 0], [0, 0, 6.81]], "born_charges_e": [{"site": "Cs", "mean": 1.31}, {"site": "Sn", "mean": 5.22}, {"site": "Br", "mean": -2.17, "tensor": [[-5.4, 0, 0], [0, -0.56, 0], [0, 0, -0.56]]}], "infrared_active_frequencies_cm-1": [28, 51, 58], "permittivity_that_each_adds": [7.16, 11.3, 35.9], "other_optical_frequencies_cm-1": [36], "highest_polar_longitudinal_frequency_cm-1": 162}, "ground_state": {"method": "r²SCAN+rVV10", "program": "dft", "energy_above_hull_meV_per_atom": 6, "magnetic_order": "none"}, "notes_on_the_results": {"notes": ["The least direct gap is only 0.45 eV in r²SCAN+rVV10, whose gaps are usually too narrow, so the electronic permittivity and the figures that grow with it may be too large. In our tests r²SCAN's ε∞ was 7% above measurement in GaAs, but 29% in Cu₂O, whose band edge has d states.", "Of the 54.3 that the ions add to the mean permittivity, 35.9 comes from the vibration at 58 cm⁻¹ (kinetic energy 67% Sn and 32% Br), 11.3 from that at 51 cm⁻¹ (97% Br) and 7.16 from that at 28 cm⁻¹ (72% Cs and 22% Br). The polar vibrations' mean frequency, weighted by what each adds and taken over inverse squares, is 48 cm⁻¹.", "The lowest optical vibration's kinetic energy is 72% Cs and 22% Br, and the highest one's 67% Sn and 32% Br.", "Spin–orbit coupling more than halves the gap in r²SCAN+rVV10, so these values, which leave it out, may be far off.", "The structure's symmetry forbids piezoelectricity.", "The remaining notes are on the crystal's structure and ground state.", "Another structure of this formula, one from the Materials Project in space group Pnma, lies 6 meV per atom below the crystal.", "In r²SCAN+rVV10, a gap as narrow as this crystal's is often half the real one, or less."]}, "run_times": {"this_property": ["r²SCAN+rVV10 finite-difference Γ-point phonons with their ground state, 2 runs (5 atoms): 26 s (864 k-points) and 50 s (256 k-points) on 16 vCPUs (Intel Xeon).", "r²SCAN DFPT permittivity and Born charges with their ground state (5 atoms, 256 k-points, further k-points of its own for the field's response): 43 s on 4 vCPUs (AMD EPYC 9R45).", "Together these used 23 vCPU-minutes."]}}